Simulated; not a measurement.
{"formula": "TiVN2", "space_group": "P4/mmm", "property": "magnetic moments under pressure", "method": {"name": "r²SCAN, from cells of slightly less and more volume with the shape and atoms relaxed, at 0 K", "program": "dft", "known_error": "In our tests of r²SCAN on three strongly magnetic metals, the net moment's fall with pressure was within 12% of the measured one in two of them, but three times too small in YFe₂, and in 29 crystals whose d ln m/d ln V was 1 or more, another meta-GGA found no magnetic order in half, and typically differed by a factor of two in the rest."}, "notes": ["The remaining notes are on the crystal's structure and ground state.", "r²SCAN can give a metal moments that are too large, or that the real one lacks, and can choose the wrong order."], "caution": "The crystal's structure or ground state is in some doubt; see the notes after the results.", "structure": {"cell": {"a": 2.975, "c": 4.195}, "sites": [["Ti", "1a", 0, 0, 0], ["V", "1d", 0.5, 0.5, 0.5], ["N", "1b", 0, 0, 0.5], ["N", "1c", 0.5, 0.5, 0]], "relaxed_in": "r²SCAN", "starting_structure": "an ordered model of a disordered alloy, made by putting other elements into a structure from the Materials Project or the Crystallography Open Database and relaxing it with the learned potential PET-OMat"}, "values": {"log_moment_slope_with_log_volume": 0.99, "hydrostatic_bulk_modulus_GPa": 283}, "ground_state": {"method": "r²SCAN", "program": "dft", "energy_above_hull_meV_per_atom": 25, "magnetic_order": "antiferromagnetic"}, "notes_on_the_results": {"notes": ["With 2% less and more volume (steps of 0.02 in ln V), and the shape and atoms relaxed, in the same magnetic order, the pressure changes by +5.89 and −5.42 GPa, which is a bulk modulus of 283 GPa. Each 1% of volume changes a by 0.34% and c by 0.32%.", "The integral of the spin density's size, which is 0.51 μB per atom, changes by −2.02% when squeezed and by +1.93% when stretched, so d ln m/d ln V is 0.99.", "The remaining notes are on the crystal's structure and ground state.", "In its magnetic order, a distortion strains the crystal by up to 0.3%, which is averaged out in the structure that is given."]}, "run_times": {"this_property": ["r²SCAN relaxation in a fixed cell, 6 runs (8 atoms, 1,152 k-points, spin-polarised, 1 step): 10 to 12 s each on 16 vCPUs (AMD EPYC), summing to 65 s."]}}